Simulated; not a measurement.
{"formula": "Tb4Bi3", "space_group": "I-43d", "property": "magnetic ground state among collinear orders", "method": {"name": "r²SCAN+rVV10", "program": "our DFT code", "known_error": "On metals with no moment on V to Ni or in an f shell in our tests, it told rightly whether a magnet has a net moment or is an antiferromagnet in 4 of 7, gave moments to 7 of 18 that have no magnetic order, and made weak magnets' moments several times too large. Its competing phases and elements may have used one too. Put on one zero, their energies agreed within 0.13 meV per atom in nine of ten, but about one magnetic run in fifty ended in another state."}, "notes": ["The moments are spins alone, and a site's is that within a sphere whose radius is about 0.4 of its atom's shortest bond.", "The values with spin–orbit coupling rest on a further run, with no atom moved and the spins started along c. All the others leave it out. That run, and the one without it on the same k-points, are VASP's in r²SCAN, since our DFT code can't add it with our PAW files that hold 4f electrons in the core. VASP's hold them there too.", "Tb is calculated as trivalent, with its 4f electrons held in the core, so their moment and levels are left out. Its PAW file is pslibrary's, regenerated with an added f projector that was set by agreement with VASP.", "The ground state's values with spin–orbit coupling are our DFT code's without it, plus the changes that VASP finds in r²SCAN, since our DFT code can't add it with our PAW files that hold 4f electrons in the core."], "caution": "Some of these results are doubtful; see the notes after them.", "values": {"magnetic_order_without_4f_moments": "ferromagnetic", "kind_of_order_is_decided_in_this_method": true, "net_moment_without_4f_moments_μB_per_formula_unit": 2.66, "magnetisation_without_4f_moments_T": 0.15, "site_moments_without_4f_moments_μB": {"Tb": 0.31, "Bi": -0.04}, "spin_polarisation_at_fermi_level_percent_without_4f_moments": -17, "with_spin_orbit": {"sizes_of_spin_moments_without_4f_moments_μB": {"Tb": 0.31}, "net_spin_moment_without_4f_moments_μB_per_formula_unit": 2.61}, "without_it_on_the_same_k_points": {"sizes_of_spin_moments_without_4f_moments_μB": {"Tb": 0.3}, "net_spin_moment_without_4f_moments_μB_per_formula_unit": 2.61}, "list_of_orders": [{"order": "parallel spins", "energy_meV_per_magnetic_atom": 0}, {"order": "spins opposed in 1/7 of the Tb–Tb pairs at 3.58 Å (0.2 μB on only 1/4 of the Tb)", "energy_meV_per_magnetic_atom": 14.1}, {"order": "no moments", "energy_meV_per_magnetic_atom": 15.1}]}, "structure": {"cell": {"a": 9.352}, "sites": [["Tb", "16c", 0.0731, 0.0731, 0.0731], ["Bi", "12a", 0.375, 0, 0.25]], "relaxed_in": "r²SCAN+rVV10", "starting_structure": "a calculated one from the Materials Project"}, "ground_state": {"method": "r²SCAN+rVV10", "program": "our DFT code", "energy_above_hull_meV_per_atom": 43}, "notes_on_the_results": {"notes": ["By their coarse meshes of k-points, the list's energies can be several meV off.", "Its only moments lie outside the 4f shells of Tb. The real crystal's order would be set by the 4f moments, which are left out.", "The polarisation is averaged over about 0.1 eV, and is negative since it favours the minority spin.", "DFT often gives a metal weak moments, outside its 4f shells, that the real one lacks, so this one's may not be real. In the real crystal, ordered 4f spins can induce such weak moments, and set their order.", "This is the lowest state found from eight collinear starts. The list's distances and energies, per Tb, are from rougher runs with fewer k-points, on the structure relaxed from parallel spins. With the two compared states relaxed and with the full k-points, the best other state lies 13.2 meV per Tb higher.", "It isn't a half-metal: the minority spin has a gap of 0.56 eV, but the Fermi level lies 0.13 eV above it."]}}